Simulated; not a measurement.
{"formula": "YRhP", "space_group": "P2_13", "property": "orbital make-up of the electronic states", "method": {"name": "r²SCAN, with Löwdin's projections of the states", "program": "our DFT code", "known_error": "In our tests on 61 crystals, our DFT code and VASP agreed within 0.05 eV on a centre and 1 point on a share nine times in ten, but another choice of orbitals often changes a share by 10 to 60% of itself, and typically moves a centre by 0.1 eV, or by 0.3 for an early metal's d and 0.7 for a metal's p."}, "notes": ["Our DFT code projects the states on free atoms' orbitals, made orthogonal by Löwdin's method, and our own script averages over energy, so counts and shares are approximate.", "A shell's centre is the mean energy of the middle 80% of its filled states, over all its element's atoms, and its marks are the means around their 10% and 90% points. Its count includes its share of the bonds, so a formally empty shell has one too.", "Energies are from the Fermi level, and states are counted down to −12 eV, or −17 for Y 4d and P 3p. A shell may have gaps between its marks, so its centre is a mean and needn't be a level. Weight in a distant band can pull a mark far out, and the centre too.", "Densities of states are of both spins, and are converged to about 5%, except beside narrow peaks and in dips. Those at the Fermi level are averaged over about 0.1 eV, so beside a steep edge they take in its tail.", "The rest of the states lies in shells that aren't named, such as most elements' outer s, or in no orbital, as between the atoms. Most metals' empty p shells aren't projected on, so their neighbours' counts and shares take in part of that weight.", "The d shell of Y is wide enough to take in part of the neighbours' states, so its weight in the filled states and at the Fermi level can be too high."], "caution": "The crystal's structure or ground state is in some doubt; see the notes after the results.", "values": {"filled_shells": {"Y 4d": {"electrons_per_atom": 2.1, "centre_eV": -2.56, "lower_mark_eV": null, "upper_mark_eV": -0.4}, "Rh 4d": {"electrons_per_atom": 8.4, "centre_eV": -2.99, "lower_mark_eV": -5.4, "upper_mark_eV": -1.3}, "P 3p": {"electrons_per_atom": 3.6, "centre_eV": -4.36, "lower_mark_eV": -5.8, "upper_mark_eV": -1.3}}, "states_at_the_fermi_level_per_eV_per_atom": 0.2, "mean_states_per_eV_per_atom_in_ranges_from_the_fermi_level": {"−1.5 to 0 eV": 0.59, "−0.3 to 0 eV": 0.51, "0 to 0.3 eV": 0.18, "0 to 1.5 eV": 0.4}, "shares_at_the_fermi_level_percent": {"Y 4d": 41, "Rh 4d": 31, "P 3p": 17, "the rest": 12}, "states_at_the_fermi_level_per_eV_per_atom_of_its_element": {"Y 4d": 0.24, "Rh 4d": 0.18, "P 3p": 0.099}}, "structure": {"cell": {"a": 6.105}, "sites": [["Y", "4a", 0.0848, 0.0848, 0.0848], ["Rh", "4a", 0.4264, 0.4264, 0.4264], ["P", "4a", 0.8126, 0.8126, 0.8126]], "relaxed_in": "r²SCAN", "starting_structure": "a calculated one from the Open Quantum Materials Database"}, "ground_state": {"method": "r²SCAN", "program": "our DFT code", "energy_above_hull_meV_per_atom": 17, "magnetic_order": "none"}, "notes_on_the_results": {"notes": ["Part of Y 4d lies far down, among the s bands, which pull its lower mark down to −7.8 eV, so that isn't given as a value.", "Within 1.5 eV of the Fermi level the density of states, per eV and atom and averaged over about 0.1 eV, is highest (1.23) at −1.30 eV. It stays above half of that from −2.12 to −1.07 eV, which reaches beyond those 1.5 eV. Within 1.5 eV of the Fermi level it is lowest (0.16) at +0.10 eV.", "The remaining notes are on the crystal's structure and ground state.", "Another structure of this formula, one built by analogy with a form of LaRhP, in space group I4_1md, lies 8 meV per atom below the crystal."]}, "run_times": {"this_property": ["Our DFT code, r²SCAN single point with density of states (12 atoms, 6×6×6 k-mesh, 11×11×11 k-mesh for the density of states): 20 s on 16 vCPUs (AMD EPYC)."]}}